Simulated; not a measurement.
{"formula": "Sr3Ga4Sn4", "space_group": "Immm", "property": "plasma frequency and Fermi velocity", "method": {"name": "r²SCAN", "program": "The DFT code and BoltzTraP2 26.3.1", "known_error": "In our tests on 28 metals, its plasma frequencies missed the measured ones by 13% in the median and were mostly too high, most of all in the magnets Fe and FeSn, at 1.7 and 2.6 times the measured."}, "notes": ["BoltzTraP2 interpolated the bands from 2273 irreducible k-points. The sums over the Fermi surface are at 300 K, without spin–orbit coupling. The plasma frequency is Drude's, unscreened. All electrons are taken to have one mean free path λ, which isn't calculated. Correlations that make electrons heavier are left out."], "structure": {"cell": {"a": 4.647, "b": 5.064, "c": 26.09}, "sites": [["Sr", "2a", 0, 0, 0], ["Sr", "4j", 0.5, 0, 0.1429], ["Ga", "4i", 0, 0, 0.454], ["Ga", "4j", 0.5, 0, 0.3026], ["Sn", "4i", 0, 0, 0.2474], ["Sn", "4j", 0.5, 0, 0.4039]], "relaxed_in": "r²SCAN", "starting_structure": "a calculated one from the Alexandria database"}, "values": {"plasma_frequency_eV": 3.98, "rms_fermi_velocity_1e5_m_per_s": 7.46, "resistivity_times_mean_free_path_1e-16_ohm_m2": 26.7, "lowest_plasma_frequency_eV": 1.23, "highest_plasma_frequency_eV": 4.99, "resistivity_times_mean_free_path_along_best_axis_1e-16_ohm_m2": 17.0, "resistivity_times_mean_free_path_along_worst_axis_1e-16_ohm_m2": 154}, "ground_state": {"method": "r²SCAN", "program": "dft", "energy_above_hull_meV_per_atom": 87, "magnetic_order": "none"}, "notes_on_the_results": {"notes": ["The plasma frequency is 4.99 eV along a, 4.59 along b and 1.23 along c, with a root mean square of 3.98. On their own k-mesh, these sums have 0.30 states per eV and atom at the Fermi level.", "The resistivity times λ is 17.0 × 10⁻¹⁶ Ω m² along a, 21.4 along b and 154 along c, with a harmonic mean of 26.7."]}, "run_times": {"this_property": ["r²SCAN single point with band energies, 9 runs (11 atoms, 144 k-points): from 12 s (bands at 57 k-points) to 85 s (bands at 2,273 k-points) on 16 vCPUs, summing to 5.9 min.", "BoltzTraP2, band interpolation and Boltzmann transport, 5 runs (11 atoms, 6 bands): from 4 s (57 irreducible k-points) to 32 s (2,273 irreducible k-points) on 4 vCPUs (AMD EPYC), summing to 59 s.", "Together these used 98 vCPU-minutes."]}}